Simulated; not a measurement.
{"formula": "AuAsTeO6", "space_group": "P-31c", "property": "Seebeck coefficient against doping and temperature", "of": {"carriers": "holes"}, "method": {"name": "Boltzmann equation at a constant relaxation time, on r²SCAN's bands with spin–orbit coupling", "program": "The DFT code and BoltzTraP2 26.3.1", "known_error": "In our tests on six undoped semimetals at 300 K, it had the wrong sign in four, and missed the measured coefficients by 9 to 177 μV/K. In later tests with the DFT code on ScAs and WSi₂, whose bands overlap by over 1 eV, it had the right signs, and missed their small coefficients by up to 7 μV/K. Our only test on a doped crystal whose bands overlap by over 0.1 eV in r²SCAN was Cu₃SbSe₄, which is really a semiconductor, and there it missed measured coefficients by up to 340 μV/K. Our checks add no k-points between the lines that a note describes, so a value can occasionally be off by several times what they show, above all where many bands cross near an edge, as in a supercell. The valence and conduction bands come so close near the Fermi level that the interpolation may not follow them, which our checks wouldn't show. That can put the mean conductivities about 10% off, the first set's mean coefficients about 10% or 10 μV/K, whichever is more, and the other values perhaps further."}, "notes": ["Each mass is that of one parabolic band with as many holes and the same conductivity or Seebeck coefficient. Those are of the holes alone, and count the undoped crystal's own among them.", "The values without an axis are for grains of all orientations side by side.", "While one sign of carrier conducts, the coefficient depends on how the relaxation time changes with energy, and not on its length. The second set of values has scattering in proportion to the density of states, which in doped crystals missed measurements by more, nearly always falling short, and sometimes had the wrong sign. Among undoped semimetals it had the measured sign in CoSi, NbP, NbAs, TaAs and ScAs, but on r²SCAN's bands not in Fe₂VAl.", "Doping only moves the Fermi level in the static crystal's bands, which is crude at 10²¹ per cm³. Phonon drag and polarons are left out, and whether the crystal can be so doped or so heated isn't calculated."], "caution": "Some of these results are doubtful; see the notes after them.", "structure": {"cell": {"a": 5.04, "c": 10.705}, "sites": [["Au", "2b", 0, 0, 0], ["As", "2c", "1/3", "2/3", 0.25], ["Te", "2d", "2/3", "1/3", 0.25], ["O", "12i", 0.0136, 0.3844, 0.1513]], "relaxed_in": "r²SCAN", "starting_structure": "a guess, made by putting other elements into a known structure and scaling its cell"}, "values": {"net_doping_per_cm3": [1e+18, 1e+19, 1e+20, 1e+21], "seebeck_coefficient_microvolt_per_K": {"300 K": [18, 19, 28, 65], "600 K": [10, 11, 18, 59], "900 K": [-3, -2, 3, 40]}, "seebeck_coefficient_with_scattering_by_density_of_states_microvolt_per_K": {"300 K": [-115, -116, -131, -187], "600 K": [-65, -66, -74, -132], "900 K": [-52, -53, -58, -98]}, "seebeck_coefficient_by_axis_microvolt_per_K": {"a": {"300 K": [6, 7, 14, 53], "600 K": [-3, -2, 3, 39], "900 K": [-15, -15, -11, 20]}, "c": {"300 K": [null, null, null, 85], "600 K": [39, 40, 49, 91], "900 K": [25, 26, 34, 78]}}, "conductivity_over_relaxation_time_1e18_per_ohm_m_s": {"300 K": [26, 26, 26, 36], "600 K": [31, 31, 31, 37], "900 K": [36, 36, 36, 39]}, "conductivity_over_relaxation_time_by_axis_1e18_per_ohm_m_s": {"a": {"300 K": [26, 26, 26, 33], "600 K": [32, 32, 32, 35], "900 K": [38, 38, 37, 37]}, "c": {"300 K": [25, 25, 26, 41], "600 K": [29, 29, 30, 41], "900 K": [34, 34, 34, 41]}}, "undoped_seebeck_coefficient_microvolt_per_K": {"300 K": 18, "600 K": 10, "900 K": -3}, "undoped_seebeck_coefficient_with_scattering_by_density_of_states_microvolt_per_K": {"300 K": -115, "600 K": -65, "900 K": -52}, "undoped_seebeck_coefficient_by_axis_microvolt_per_K": {"a": {"300 K": 6, "600 K": -3, "900 K": -15}, "c": {"300 K": null, "600 K": 39, "900 K": 25}}, "undoped_conductivity_over_relaxation_time_1e18_per_ohm_m_s": {"300 K": 26, "600 K": 31, "900 K": 36}, "undoped_conductivity_over_relaxation_time_by_axis_1e18_per_ohm_m_s": {"a": {"300 K": 26, "600 K": 32, "900 K": 38}, "c": {"300 K": 25, "600 K": 29, "900 K": 34}}, "undoped_carriers_of_each_sign_per_cm3": {"300 K": 2.3e+20, "600 K": 3.2e+20, "900 K": 4.1e+20}, "fermi_level_below_the_valence_band_top_eV": {"300 K": [-0.01, -0.01, 0.0, 0.05], "600 K": [-0.06, -0.06, -0.05, 0.01], "900 K": [-0.13, -0.13, -0.11, -0.03]}, "conductivity_mass_in_electron_masses": {"300 K": [1.1, 1.1, 1.1, 1.2], "600 K": [1.5, 1.5, 1.5, 1.6], "900 K": [1.9, 1.9, 1.9, 2.1]}, "seebeck_mass_in_electron_masses": {"300 K": [6.0, 6.0, 6.0, 5.8], "600 K": [5.0, 5.0, 5.0, 4.7], "900 K": [4.2, 4.2, 4.2, 4.0]}, "highest_power_factor_over_relaxation_time_1e10_W_per_m_K2_s": {"300 K": 15, "600 K": 13, "900 K": 6.3}, "doping_at_that_power_factor_per_cm3": {"300 K": 1e+21, "600 K": 1e+21, "900 K": 1e+21}, "seebeck_coefficient_at_that_power_factor_microvolt_per_K": {"300 K": 65, "600 K": 59, "900 K": 40}, "overlap_of_these_bands_eV": 0.11}, "ground_state": {"method": "r²SCAN", "program": "dft", "energy_above_hull_meV_per_atom": 132, "magnetic_order": "none"}, "notes_on_the_results": {"notes": ["The undoped crystal's own electrons and holes change the coefficient by 10 μV/K or more up to 10²¹ per cm³ at 300 K, up to 10²¹ at 600 K and up to 10²¹ at 900 K, and the second set's often at heavier doping and lower temperature too. Those values, of which some even have their sign reversed, hang on the overlap, and on giving electrons and holes the same relaxation time. r²SCAN can close a real gap.", "The bands have an overlap of 0.11 eV, against an overlap of 0.09 eV without spin–orbit coupling. A narrow gap or an overlap can change much with the method, and these results with it.", "Within 0.3 eV of their top, the valence bands have maxima at a point near k = (0.15, −0.07, 0.14) (6 valleys), at Γ (one valley, 0.03 eV lower), at a point near k = (0.33, 0.33, 0.31) (2 valleys, 0.07 eV lower) and at a point near k = (0.37, 0, 0) (6 valleys, 0.22 eV lower). Here k is in the reciprocal axes of the conventional cell. Valleys with a barrier of under 15 meV between them count as one. Where two bands cross, the interpolation can make the crossing look like a valley.", "The sums count the calculated bands' states within 1.2 eV of the band edges, with BoltzTraP2's limit on the Fermi function's argument (fd._FD_XMAX) set to 60. For the second set, our script finds the mean squared velocity at each energy in bins of 0.005 meV, on up to eight randomly shifted k-meshes.", "BoltzTraP2 interpolated the bands from 1,370 k-points that symmetry leaves distinct, and misses further points near the edges by about 1 meV. The crystal's lattice planes lie up to 10.7 Å apart, so each k-point near a band edge was put on a line of 16 across the zone, at right angles to those planes. As a check, the sums were repeated with lines of half as many, and with a Fourier series that is smoother from one line to the next, and on a coarser mesh of the interpolated bands, each time with other random shifts. That changes the given tables of Seebeck coefficients and conductivities by 4% or less, with a coefficient's size taken as at least 86 μV/K and at most 500. Any that it changes by over 5%, or doesn't give, is null, as is an axis's coefficient wherever its conductivity is. So is any mass or power factor that rests on one, or itself changes by over 10%, or whose best doping isn't settled.", "If the real crystal has a gap, even HSE06 may leave it too narrow or closed, since the structure was relaxed without one, which can move the bonds that set it.", "The undoped values hang on the overlap, and the coefficient above all on the assumption that electrons and holes have the same relaxation time. At 300 and 600 K the two sets disagree even in its sign, so the bands alone don't settle it.", "The highest power factor is sought among the dopings of 10¹⁷ to 10²¹ per cm³ that give the coefficient the carriers' own sign, and leave the Fermi level within 0.5 eV of the overlap. At 300, 600 and 900 K it is still rising at one of those limits. At 300, 600 and 900 K its coefficient is under 100 μV/K in size, so the carriers' own conduction of heat would leave a poor thermoelectric.", "The remaining notes are on the crystal's structure and ground state.", "The ground state's bands, in r²SCAN, touch or overlap only slightly, and that functional can close a real gap."]}, "run_times": {"this_property": ["r²SCAN+SOC single point with band energies, 4 runs (18 atoms, 256 k-points): from 10 s (bands at 35 k-points) to 1.7 min (bands at 212 k-points) on 16 vCPUs, summing to 4.7 min.", "r²SCAN+SOC single point with band energies, 4 runs (18 atoms, 256 k-points, bands at 223 k-points): 2.4 to 3.2 min each on 16 vCPUs (Intel Xeon), summing to 11 min.", "BoltzTraP2, band interpolation and Boltzmann transport, 4 runs (18 atoms, 8 bands): from 55 s to 97 s (both of those: 1,370 irreducible k-points) on 4 vCPUs (Intel Xeon), summing to 5.0 min.", "BoltzTraP2, band interpolation and search for valleys (18 atoms, 8 bands, 484 irreducible k-points): 19 s on 4 vCPUs (AMD EPYC).", "Together these used 4.5 vCPU-hours."]}}